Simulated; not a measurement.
{"material": "AlN with Sb on 8.33% of the cation sites, stress-free", "series": ["AlN with 4 X on cation sites, in a cell of 48 formula units, stress-free: the element X changes", "AlN with n Sb on cation sites, in a cell of 48 formula units, stress-free: the number n changes"], "method": "Plane-wave PAW DFT in our DFT code, with static nuclei, in a neutral periodic cell of 48 formula units, Al44Sb4N48. Structures were searched with the learned potential PET-MAD, which also proposed the steps, and relaxed on r²SCAN+rVV10's forces at the k-point (¼, ¼, ¼). Values in r²SCAN, PBEsol and LDA are each relaxed again in that functional, on its own lattice, and HSE06's are single points on the r²SCAN+rVV10 structures. Energies, gaps and charges are taken on four k-points that include Γ, after a search for lower electronic states, which also tries spin in the main method, and in the others if the gap is narrow. A gap is between the last filled and the first empty level there, a defect's included. The smooth cutoff is centred at 570 eV, or 510 eV in HSE06. The cell's size and c/a are free, and it keeps its hexagonal or cubic shape. The cations are in one fixed quasi-random arrangement. Coordinations are Hoppe's effective ones, with their weighted bond lengths. The layered structure is the wurtzite's own cell, relaxed with each column's mean buckling held at zero, so it needn't be a minimum. Rock salt and zinc blende have a quasi-random arrangement of their own. Two cells' levels are lined up by the mean electrostatic potential at their N atoms. There is no vibrational, surface or interface energy.", "known_errors": ["The checks against measurements give mean differences, for r²SCAN+rVV10 unless another method is named. Our marks were set beforehand. A value's is in brackets, and changes between compositions or stresses have to be within 50% of their size, with 80% going the right way.", "The lattice constant a, against AlScN and GaScN films: 0.8% off on 13 values (mark 1%); the changes are 31% off; 9 of 9 go the right way. This met our marks.", "The ratio c/a, against AlScN, AlBN, GaScN and ZnMgO films: 0.9% off on 20 values (mark 1.5%); the changes are 33% off; 12 of 12 go the right way. This met our marks.", "The HSE06 gap, against AlScN, AlBN, AlYN and ZnMgO films: 12% off on 13 values (mark 10%); the changes are 39% off; 7 of 8 go the right way. This missed our marks.", "The dopant's share past which rock salt is lower than wurtzite, against where it first appears in films: 33% off on 4 values (mark 25%). This missed our marks. It's 49% against 35 to 40% in AlScN, 37% against 58% in ZnMgO, and 19% against 30% in AlCrN.", "Other dopants weren't checked, nor the effects of vacancies or strain.", "VASP's r²SCAN+rVV10 differs by 1% on 7 energies (of 339 meV per formula unit on average).", "In undoped crystals, on 33 energies (of 350 meV per formula unit on average), the differences from the RPA are 3% for r²SCAN+rVV10, 5% for r²SCAN, 9% for PBEsol, 6% for LDA and 4% for HSE06.", "A doped cell's stress-free phases are searched twice, the second time harder. So a lower form may remain.", "Another quasi-random arrangement of the dopants changed 36 energies between phases by 5% on average, and 27 meV per formula unit at most."], "energy_over_the_wurtzite_phase_meV_per_formula_unit": {"layered hexagonal (held flat)": {"r²SCAN+rVV10": 299.5, "r²SCAN": 308.8, "PBEsol": 258.7, "LDA": 260.0, "HSE06": 293.9, "methods_agree_on_the_sign": "yes"}, "rock salt": {"r²SCAN+rVV10": 445.2, "r²SCAN": 484.1, "PBEsol": 331.8, "LDA": 327.6, "HSE06": 434.3, "methods_agree_on_the_sign": "yes"}, "zinc blende": {"r²SCAN+rVV10": 32.3, "r²SCAN": 33.7, "PBEsol": 30.6, "LDA": 31.1, "HSE06": 39.1, "methods_agree_on_the_sign": "yes"}}, "lowest_of_these": {"r²SCAN+rVV10": "wurtzite", "r²SCAN": "wurtzite", "PBEsol": "wurtzite", "LDA": "wurtzite", "HSE06": "wurtzite"}, "changes": {"from": "AlN, stress-free", "the layered hexagonal (held flat) phase's energy over the wurtzite phase's, in meV per formula unit": {"r²SCAN+rVV10": 82.1, "r²SCAN": 81.4, "PBEsol": 74.0, "LDA": 78.8, "HSE06": 78.0, "methods_agree_on_the_sign": "yes"}, "the rock salt phase's energy over the wurtzite phase's, in meV per formula unit": {"r²SCAN+rVV10": 144.3, "r²SCAN": 141.9, "PBEsol": 123.1, "LDA": 133.6, "HSE06": 143.9, "methods_agree_on_the_sign": "yes"}, "the zinc blende phase's energy over the wurtzite phase's, in meV per formula unit": {"r²SCAN+rVV10": -15.6, "r²SCAN": -14.6, "PBEsol": -13.9, "LDA": -14.0, "HSE06": -13.2, "methods_agree_on_the_sign": "yes"}, "the wurtzite phase's gap, in eV": {"r²SCAN+rVV10": -3.45, "r²SCAN": -3.44, "PBEsol": -2.89, "LDA": -3.19, "HSE06": -3.75, "methods_agree_on_the_sign": "yes"}, "the wurtzite phase's last filled and first empty levels, in eV": {"HSE06": [2.9, -0.85]}}, "phases": {"wurtzite": {"search": "PET-MAD relaxed 51 starts, of which 51 kept this phase, and r²SCAN+rVV10 refined 2.", "r²SCAN+rVV10": {"a_A": 3.141, "c_A": 5.092, "c_over_a": 1.621, "mean_u": 0.3892, "least_and_most_buckling_of_a_column_A": [0.08, 0.65], "volume_per_cation_site_A3": 21.75, "by_element": {"Al": {"coordination": 4.0, "bond_A": 1.903, "bader_charge_e": 2.5}, "Sb": {"coordination": 3.2, "bond_A": 2.114, "bader_charge_e": 1.48}, "N": {"coordination": 3.9, "bond_A": 1.911, "bader_charge_e": -2.41}}}, "r²SCAN": {"a_A": 3.145, "c_A": 5.099}, "PBEsol": {"a_A": 3.151, "c_A": 5.095}, "LDA": {"a_A": 3.126, "c_A": 5.056}, "gap_eV": {"r²SCAN+rVV10": 1.44, "r²SCAN": 1.46, "PBEsol": 1.22, "LDA": 1.23, "HSE06": 1.88}}, "layered hexagonal (held flat)": {"r²SCAN+rVV10": {"a_A": 3.357, "c_A": 4.217, "c_over_a": 1.256, "mean_u": 0.5, "least_and_most_buckling_of_a_column_A": [0.0, 0.0], "volume_per_cation_site_A3": 20.58, "by_element": {"Al": {"coordination": 4.5, "bond_A": 1.954, "bader_charge_e": 2.52}, "Sb": {"coordination": 4.3, "bond_A": 2.191, "bader_charge_e": 1.56}, "N": {"coordination": 4.4, "bond_A": 1.961, "bader_charge_e": -2.44}}}, "r²SCAN": {"a_A": 3.361, "c_A": 4.224}, "PBEsol": {"a_A": 3.369, "c_A": 4.224}, "LDA": {"a_A": 3.344, "c_A": 4.183}, "gap_eV": {"r²SCAN+rVV10": 0.73, "r²SCAN": 0.73, "PBEsol": 0.35, "LDA": 0.34, "HSE06": 1.29}, "last_filled_and_first_empty_levels'_shifts_from_the_wurtzite_phase_eV": {"HSE06": [0.63, 0.04]}}, "rock salt": {"search": "PET-MAD relaxed 51 starts, of which 51 kept this phase, and r²SCAN+rVV10 refined 2.", "r²SCAN+rVV10": {"a_A": 4.149, "volume_per_cation_site_A3": 17.86, "by_element": {"Al": {"coordination": 5.6, "bond_A": 2.032, "bader_charge_e": 2.53}, "Sb": {"coordination": 5.4, "bond_A": 2.245, "bader_charge_e": 1.67}, "N": {"coordination": 5.5, "bond_A": 2.04, "bader_charge_e": -2.46}}}, "r²SCAN": {"a_A": 4.158}, "PBEsol": {"a_A": 4.155}, "LDA": {"a_A": 4.121}, "gap_eV": {"r²SCAN+rVV10": 2.0, "r²SCAN": 2.06, "PBEsol": 1.72, "LDA": 1.74, "HSE06": 2.52}, "last_filled_and_first_empty_levels'_shifts_from_the_wurtzite_phase_eV": {"HSE06": [0.28, 0.92]}}, "zinc blende": {"search": "PET-MAD relaxed 51 starts, of which 51 kept this phase, and r²SCAN+rVV10 refined 2.", "r²SCAN+rVV10": {"a_A": 4.426, "volume_per_cation_site_A3": 21.67, "by_element": {"Al": {"coordination": 4.0, "bond_A": 1.899, "bader_charge_e": 2.49}, "Sb": {"coordination": 3.8, "bond_A": 2.167, "bader_charge_e": 1.44}, "N": {"coordination": 3.8, "bond_A": 1.906, "bader_charge_e": -2.4}}}, "r²SCAN": {"a_A": 4.432}, "PBEsol": {"a_A": 4.437}, "LDA": {"a_A": 4.402}, "gap_eV": {"r²SCAN+rVV10": 0.86, "r²SCAN": 0.88, "PBEsol": 0.52, "LDA": 0.55, "HSE06": 1.24}, "last_filled_and_first_empty_levels'_shifts_from_the_wurtzite_phase_eV": {"HSE06": [0.26, -0.37]}}}, "r²SCAN+rVV10_structure_of_the_wurtzite_phase": {"cell_A": [[9.424, 0.0, 0.0], [0.0, 10.881, 0.0], [0.0, 0.0, 10.184]], "fractional_positions": {"Al": "0.9950 0.0012 0.0052; 0.1617 0.2469 0.0061; 0.0003 0.1667 0.2526; 0.1646 0.4160 0.2367; 0.9984 0.0000 0.5008; 0.1645 0.2512 0.4984; 0.0029 0.1654 0.7504; 0.1529 0.4154 0.7695; 0.9930 0.4995 0.0058; 0.1599 0.7512 0.0099; 0.0014 0.6670 0.2526; 0.1664 0.9179 0.2396; 0.9967 0.4994 0.4995; 0.1653 0.7517 0.4992; 0.0069 0.6634 0.7534; 0.1587 0.9147 0.7666; 0.3320 0.9980 0.9758; 0.5035 0.2475 0.0020; 0.3331 0.1660 0.2355; 0.4987 0.4136 0.2353; 0.5051 0.2472 0.4935; 0.3311 0.1629 0.7641; 0.3233 0.5055 0.9782; 0.5076 0.7518 0.9956; 0.3331 0.6683 0.2362; 0.5020 0.9192 0.2371; 0.4999 0.7550 0.5146; 0.3239 0.6838 0.7728; 0.5034 0.9178 0.7678; 0.6729 0.0015 0.0040; 0.8347 0.2489 0.9998; 0.6697 0.1659 0.2496; 0.8333 0.4127 0.2489; 0.6728 0.9977 0.5001; 0.8339 0.2490 0.5008; 0.6713 0.1569 0.7501; 0.8398 0.4102 0.7536; 0.6698 0.4993 0.9842; 0.8353 0.7504 0.9858; 0.8367 0.9188 0.2510; 0.6727 0.4999 0.5095; 0.8393 0.7520 0.5171; 0.6698 0.6709 0.7273; 0.8387 0.9180 0.7539", "Sb": "0.3367 0.0027 0.5066; 0.4830 0.4154 0.7382; 0.3308 0.5043 0.5080; 0.6738 0.6611 0.2567", "N": "0.9984 0.0031 0.1923; 0.1634 0.2473 0.1907; 0.0001 0.1658 0.4419; 0.1543 0.4113 0.4250; 0.0035 0.0013 0.6891; 0.1707 0.2523 0.6905; 0.9990 0.1642 0.9390; 0.1493 0.4090 0.9574; 0.9942 0.5024 0.1929; 0.1630 0.7495 0.1944; 0.9988 0.6664 0.4423; 0.1574 0.9147 0.4281; 0.9994 0.4972 0.6880; 0.1653 0.7553 0.6885; 0.0026 0.6622 0.9407; 0.1515 0.9127 0.9542; 0.3337 0.9988 0.1844; 0.5040 0.2465 0.1876; 0.3335 0.1799 0.4232; 0.5140 0.4156 0.4235; 0.3288 0.9952 0.7745; 0.5009 0.2157 0.6808; 0.3326 0.1765 0.9508; 0.5025 0.4122 0.9435; 0.3328 0.5002 0.1835; 0.5012 0.7521 0.1809; 0.3392 0.6846 0.4247; 0.5144 0.9114 0.4261; 0.3025 0.5192 0.7878; 0.4872 0.7569 0.7025; 0.3320 0.6851 0.9601; 0.5137 0.9171 0.9530; 0.6723 0.0012 0.1912; 0.8354 0.2485 0.1899; 0.6707 0.1639 0.4381; 0.8316 0.4159 0.4389; 0.6701 0.9918 0.6891; 0.8351 0.2457 0.6893; 0.6691 0.1656 0.9388; 0.8354 0.4127 0.9387; 0.6686 0.4873 0.1695; 0.8450 0.7566 0.1757; 0.6673 0.6696 0.5250; 0.8363 0.9130 0.4406; 0.6810 0.4942 0.6994; 0.8488 0.7549 0.7032; 0.6686 0.6658 0.9312; 0.8342 0.9194 0.9398"}}, "run_times": ["one phase's search with PET-MAD, and its r²SCAN+rVV10 relaxations in our DFT code, 6 runs (96 atoms): 260 to 757 s each on 8 vCPUs (AMD EPYC, Intel Xeon).", "one route's r²SCAN+rVV10 relaxations and elastic bands in our DFT code, with starts and steps from PET-MAD (96 atoms): 7,954 s on 8 vCPUs (Intel Xeon).", "r²SCAN+rVV10 single points in our DFT code, with a search for lower electronic states and Bader charges (96 atoms): 518 s on 8 vCPUs (AMD EPYC 9755).", "the phases, bands and saddle relaxed again in r²SCAN, in our DFT code, with steps from PET-MAD (96 atoms): 8,945 s on 8 vCPUs (AMD EPYC 9755).", "r²SCAN single points in our DFT code, with a search for lower electronic states (96 atoms): 222 s on 8 vCPUs (AMD EPYC 9755).", "the phases, bands and saddle relaxed again in PBEsol, in our DFT code, with steps from PET-MAD (96 atoms): 4,468 s on 8 vCPUs (AMD EPYC).", "PBEsol single points in our DFT code, with a search for lower electronic states (96 atoms): 857 s on 8 vCPUs (Intel Xeon).", "the phases, bands and saddle relaxed again in LDA, in our DFT code, with steps from PET-MAD (96 atoms): 4,354 s on 8 vCPUs (AMD EPYC).", "LDA single points in our DFT code, with a search for lower electronic states (96 atoms): 347 s on 8 vCPUs (AMD EPYC).", "HSE06 single points in our DFT code, with a search for lower electronic states (96 atoms): 87 s on one H100."]}